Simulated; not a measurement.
{"formula": "ScAg", "space_group": "Pm-3m", "property": "relaxed structure and ground state", "method": {"name": "BEEF-vdW", "program": "VASP 6.6.1", "in_general": "The crystal is relaxed with density functional theory in VASP, a plane-wave PAW code, using BEEF-vdW, a nonlocal van der Waals functional that was trained on molecules, solids and surfaces, with spin. DFT starts from a learned potential's guess (PET-MAD or PET-OMat) where that lies near the starting structure, and from the starting structure too where the guess goes far. A few collinear magnetic orders are tried wherever a moment survives, and the relaxation keeps the starting symmetry unless such an order lowers it. All this is at 0 K, for perfectly ordered crystals, without zero-point energy, spin–orbit coupling or a Hubbard U. VASP gives the energies, forces and stresses, and our own optimiser moves the atoms and the cell, with the stress corrected for the finite cutoff."}, "structure": {"cell": {"a": 3.459}, "sites": [["Sc", "1a", 0, 0, 0], ["Ag", "1b", 0.5, 0.5, 0.5]], "relaxed_in": "BEEF-vdW", "starting_structure": "a measured one from the Crystallography Open Database", "before_relaxation": {"space_group": "Pm-3m", "cell": {"a": 3.412}, "sites": [["Sc", "1a", 0, 0, 0], ["Ag", "1b", 0.5, 0.5, 0.5]]}}, "values": {"volume_Å3_per_atom": 20.7, "density_g_per_cm3": 6.13, "formation_energy_eV_per_atom": -0.241, "band_gap_eV": 0.0, "magnetic_order": "none"}, "measured": ["Measured at an unlisted temperature: a = 3.412 Å (Transactions of the Metallurgical Society of AIME 224, 1082, 1962; COD 1509537). The relaxed volume is 4.2% larger."], "notes_on_the_results": {"notes": ["Relaxed ScAg: space group Pm-3m, 2 atoms in the primitive cell, 20.70 Å³ per atom, 6.13 g/cm³", "Neighbours: Sc has 8 Ag at 3.00 Å and 6 Sc at 3.46 Å. Ag has 8 Sc at 3.00 Å and 6 Ag at 3.46 Å.", "Formation energy: −0.241 eV per atom, from hcp Sc (space group P6_3/mmc, ferromagnetic in BEEF-vdW, unlike the real metal) and fcc Ag (space group Fm-3m).", "Magnetism: no moments. No lower state came from starting with parallel spins.", "Band gap (BEEF-vdW): none, so it is a metal. The density of states at the Fermi level, averaged over about 0.1 eV, is 0.79 per eV per atom."]}, "run_times": {"this_calculation": ["VASP, BEEF-vdW single point, 3 runs (2 atoms, light settings): from 13 s (108 k-points, spin-polarised) to 23 s (11×11×11 k-mesh, spin-polarised) on 16 vCPUs (AMD EPYC), summing to 53 s.", "The learned potential PET-OMat, finite-difference Hessian to precondition DFT's relaxation, 2 runs (2 atoms): 6 s each on 4 vCPUs (Intel Xeon).", "VASP, BEEF-vdW relaxation, 2 runs (2 atoms, 3 steps): 47 s (1,024 k-points) and 49 s (2,916 k-points) on 16 vCPUs.", "VASP, BEEF-vdW single point with band energies (2 atoms, 11×11×11 k-mesh, bands at 118 k-points): 30 s on 16 vCPUs (Intel Xeon).", "Together these used 49 vCPU-minutes."]}}